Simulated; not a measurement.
{"formula": "La8RuAu2C", "space_group": "P-1", "property": "Mössbauer parameters", "of": {"nucleus": "197Au"}, "method": {"name": "r²SCAN", "program": "dft", "known_error": "Those of linear gold(I) were 11 to 38% too small, and those of square-planar gold(III) up to 1.9 mm/s off, most of all where the measured one is near zero. These runs use the DFT code's usual PAW data, as the ground state did."}, "notes": ["The hyperfine field rests on the calculated magnetic order, leaves out its orbital and dipolar parts, which can be as large, and isn't given as a value. It has hardly been tested at this nucleus, and may be several times off.", "Spin–orbit coupling is left out, which can move the gradients at and beside Au. In our tests it moved some heavy elements' by next to nothing, and Bi's in Bi₂Se₃ by over half.", "The gradients are those of the magnetic state, whose order, uneven filling of the orbitals or slight distortion can give a site a gradient or an asymmetry that the structure's symmetry forbids.", "The line was fitted to shifts from −1.47 to +2.45 mm/s, so one outside that range may be further off."], "caution": "The crystal's structure or ground state is in some doubt; see the notes after the results.", "structure": {"cell": {"a": 6.886, "b": 7.378, "c": 7.792, "alpha": 105.04, "beta": 106.42, "gamma": 92.48}, "sites": [["La", "2i", 0.1844, 0.6924, 0.4685], ["La", "2i", 0.193, 0.6616, 0.9625], ["La", "2i", 0.2511, 0.1601, 0.3605], ["La", "2i", 0.2529, 0.1521, 0.8382], ["Ru", "1a", 0, 0, 0], ["Au", "2i", 0.4958, 0.4993, 0.7403], ["C", "1b", 0, 0, 0.5]], "relaxed_in": "r²SCAN", "starting_structure": "a calculated one from the Alexandria database"}, "values": {"sites": {"Au": {"isomer_shift_mm_per_s": null, "quadrupole_splitting_mm_per_s": -1.16, "Vzz_1e21_V_per_m2": -11.0, "asymmetry": 0.03, "Vzz_axis": "at 61° to its shortest bond (to La)", "contact_hyperfine_field_T": null}}}, "ground_state": {"method": "r²SCAN", "program": "dft", "energy_above_hull_meV_per_atom": 73, "magnetic_order": "ferromagnetic"}, "notes_on_the_results": {"notes": ["The parameters are for atoms at rest. Velocities are for the γ ray of 77.3 keV. The splitting has the sign of eQVzz, for the ground level's tabulated quadrupole moment Q of +547 mb (Stone, IAEA, INDC(NDS)-0833, 2021).", "At Au the isomer shift comes out as +7.18 mm/s.", "At Au the calculation gives a contact hyperfine field of +22.4 T, counted as positive along the crystal's net spin moment.", "By Löwdin's projections in the DFT code, Au's d orbitals hold 9.61 electrons, and dxy + dx²−y² − (dxz + dyz)/2 − dz² is 0.00, with z along the axis of Vzz. These counts move charge from anions to cations, so they compare only between sites with like neighbours, and to about 0.03 electron. A positive imbalance makes Vzz more positive, but uneven p orbitals, which aren't counted, often outweigh it.", "The isomer shift is against a source in Pt, from the density at the nucleus by a straight line that is fitted to the measured shifts of 12 sites. It misses those by nearly a fifth of their range, so the shift isn't given as a value.", "The remaining notes are on the crystal's structure and ground state.", "DFT often gives a metal weak moments that the real one lacks, so this one's may not be real."]}, "run_times": {"this_property": ["r²SCAN single point with electric field gradients (12 atoms, 560 k-points, spin-polarised): 16 min on 16 vCPUs (Intel Xeon).", "r²SCAN single point with electric field gradients on a coarser k-mesh as a check (12 atoms, 245 k-points, spin-polarised): 4.9 min on 16 vCPUs (Intel Xeon).", "r²SCAN single point (12 atoms, 245 k-points, spin-polarised): 1.9 min on 16 vCPUs (AMD EPYC).", "Together these used 6.0 vCPU-hours."]}}